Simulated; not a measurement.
{"formula": "Ca3Mg2In", "space_group": "P4/mmm", "property": "plasma frequency and Fermi velocity", "method": {"name": "r²SCAN", "program": "The DFT code and BoltzTraP2 26.3.1", "known_error": "In our tests on 28 metals, its plasma frequencies missed the measured ones by 13% in the median and were mostly too high, most of all in the magnets Fe and FeSn, at 1.7 and 2.6 times the measured."}, "notes": ["BoltzTraP2 interpolated the bands from 1836 irreducible k-points. The sums over the Fermi surface are at 300 K, without spin–orbit coupling. The plasma frequency is Drude's, unscreened. All electrons are taken to have one mean free path λ, which isn't calculated. Correlations that make electrons heavier are left out."], "caution": "The crystal's structure or ground state is in some doubt; see the notes after the results.", "values": {"plasma_frequency_eV": 4.95, "rms_fermi_velocity_1e5_m_per_s": 6.95, "resistivity_times_mean_free_path_1e-16_ohm_m2": 14.8, "lowest_plasma_frequency_eV": 4.4, "highest_plasma_frequency_eV": 5.21, "resistivity_times_mean_free_path_along_best_axis_1e-16_ohm_m2": 13.2, "resistivity_times_mean_free_path_along_worst_axis_1e-16_ohm_m2": 19.4}, "structure": {"cell": {"a": 3.903, "c": 11.87}, "sites": [["Ca", "1a", 0, 0, 0], ["Ca", "2g", 0, 0, 0.3427], ["Mg", "2h", 0.5, 0.5, 0.1706], ["In", "1d", 0.5, 0.5, 0.5]], "relaxed_in": "r²SCAN", "starting_structure": "a calculated one from the Alexandria database"}, "ground_state": {"method": "r²SCAN", "program": "dft", "energy_above_hull_meV_per_atom": 45, "magnetic_order": "none"}, "notes_on_the_results": {"notes": ["The plasma frequency is 5.21 eV in the ab plane and 4.40 along c, with a root mean square of 4.95. On their own k-mesh, these sums have 0.59 states per eV and atom at the Fermi level.", "The resistivity times λ is 13.2 × 10⁻¹⁶ Ω m² in the ab plane and 19.4 along c, with a harmonic mean of 14.8.", "The remaining notes are on the crystal's structure and ground state.", "Another structure of this formula, one from Alexandria in space group Cmmm, lies 8 meV per atom below the crystal."]}, "run_times": {"this_property": ["r²SCAN single point with band energies, 2 runs (6 atoms, 256 k-points): 14 s (bands at 126 k-points) and 15 s (bands at 56 k-points) on 4 vCPUs (AMD EPYC).", "r²SCAN single point with band energies, 7 runs (6 atoms, 256 k-points): from 5 s (bands at 300 k-points) to 24 s (bands at 1,836 k-points) on 16 vCPUs (AMD EPYC), summing to 73 s.", "BoltzTraP2, band interpolation and Boltzmann transport, 5 runs (6 atoms, 5 bands): from 9 s (126 irreducible k-points) to 29 s (1,836 irreducible k-points) on 4 vCPUs (Intel Xeon), summing to 73 s.", "Together these used 26 vCPU-minutes."]}}